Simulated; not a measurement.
{"formula": "Sc3RhAl3Ge2", "space_group": "P-62m", "property": "optical response and colour of a metal", "method": {"name": "r²SCAN", "program": "dft", "known_error": "In our tests on 21 metals, its reflectance near 633 nm missed the measured one by 4 percentage points in the median, but by 19 to 28 in copper, TiN and AuAl₂, and in an earlier test by 38 in VN."}, "notes": ["The spectrum is that of independent particles, without local fields or spin–orbit coupling. The free electrons' damping isn't calculated, but taken as 0.1 eV. The transitions between bands are smeared by 0.1 eV, and their lifetimes, which would smooth peaks and dips, are left out.", "A reflectance is a flat surface's at normal incidence, and the colour is that of its mirror reflection in daylight. They and ε are means over polarisations. The film is free-standing and has that mean ε, and the sunlight is AM1.5G. The sphere is far smaller than the wavelength, and a value for a range is a mean over photon energy. The dip is the lowest clear local minimum from 390 to 750 nm, and its place is only rough.", "The lowest plasmon is taken as the first energy at which ε₁ rises through zero with an ε₂ under 2, or under 5 if that zero is sharp. The strongest peak of energy loss can lie far higher. Over 8 eV ε₁ often grazes zero, so the plasmon can be many eV wide, and another zero could have counted. Its energy hasn't been tested against measurement."], "structure": {"cell": {"a": 6.657, "c": 4.064}, "sites": [["Sc", "3f", 0.415, 0, 0], ["Rh", "1a", 0, 0, 0], ["Al", "3g", 0.7635, 0, 0.5], ["Ge", "2d", "1/3", "2/3", 0.5]], "relaxed_in": "r²SCAN", "starting_structure": "a calculated one from the Open Quantum Materials Database"}, "values": {"unscreened_plasma_energy_of_free_electrons_eV": 2.74, "least_unscreened_plasma_energy_over_polarisations_eV": 2.67, "polarisation_of_plasmon_and_onset": "none, as they are those of the mean ε", "lowest_plasmon_eV": 16.33, "interband_onset_eV": null, "reflectance_percent": {"450 nm": 50, "550 nm": 48, "633 nm": 49, "650 nm": 49}, "permittivity_at_633_nm": {"ε1": 11, "ε2": 20}, "dip_in_reflectance": {"wavelength_nm": 420, "reflectance_percent": 47}, "interband_ε2": {"0.5 eV": 16, "0.75 eV": 7.0, "1 eV": 17, "1.25 eV": 22, "1.5 eV": 21, "2 eV": 20, "3 eV": 16, "5 eV": 10}, "colour_CIELAB": {"L*": 75, "a*": 1, "b*": -1, "C*": 2}, "sunlight_absorbed_by_an_opaque_piece_percent": 51, "daylight_through_a_10_nm_film_percent": 22, "width_of_hyperbolic_range_eV": 0.0, "absorption_of_a_small_sphere_in_water_um2_per_um3": {"400 to 700 nm": 11, "700 to 1350 nm": 3.8}, "mean_interband_ε2_from_800_to_2500_nm": 16}, "ground_state": {"method": "r²SCAN", "program": "dft", "energy_above_hull_meV_per_atom": 0, "magnetic_order": "none"}, "notes_on_the_results": {"notes": ["The free electrons' plasma energy is 2.74 eV (2.7 across c and 2.9 along c). The mean ε₁ first rises through zero at 0.62 eV, but with an ε₂ of 12 that is too damped to count as a plasmon. The lowest zero that is sharp, or has little loss, is the plasmon at 16.33 eV.", "Up to 8 eV, the mean ε₂ of the transitions between bands has a local peak of 25 at 1.2 eV. It is already over 1 at 0.3 eV, the lowest energy that is looked at, so no onset is given. A clear window, in which it stays under 1 just above the plasmon, is looked for only where the plasmon lies under 5 eV.", "Between 0.5 and 5 eV, a small sphere of it in water absorbs with its most prominent peak at 0.61 eV, where its cross-section for each volume is 5.6 μm² per μm³ and ε is −1.4 + 7.9i for the polarisation that absorbs most. By 5 eV that cross-section has risen further, to 52. The sphere's plasmon needs ε₁ near −3.5 and a small ε₂.", "From 3.48 eV to 3.65 eV, ε₁ is negative for one polarisation and positive for another, and that is the widest of several such stretches. But to count as hyperbolic it has to be larger in size than ε₂ in both, and no such range is 0.05 eV wide. Within that stretch it comes nearest at 3.56 eV, where ε is 1.7 + 17i across c and −1.0 + 18i along c."]}, "run_times": {"this_property": ["r²SCAN single point with independent-particle optics (9 atoms, 539 k-points, 112 bands, k·p interpolation between the k-points): 82 s on 4 vCPUs (AMD EPYC)."]}}